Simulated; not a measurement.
{"formula": "ZrAuZnSn", "space_group": "Pmmm", "property": "Mössbauer parameters", "of": {"nucleus": "119Sn"}, "method": {"name": "r²SCAN", "program": "dft", "known_error": "In our tests its isomer shifts missed 27 measured ones by 0.12 mm/s on average, and its splittings were typically a quarter off, and too large for tin(II)."}, "notes": ["The parameters are for atoms at rest. Velocities are for the γ ray of 23.87 keV. The splitting has the sign of eQVzz, for the excited level's tabulated quadrupole moment Q of −132 mb (Stone, IAEA, INDC(NDS)-0833, 2021).", "The isomer shift is against CaSnO₃ or SnO₂, from the density at the nucleus by a straight line that is fitted to the measured shifts of 27 sites. How well it ranks similar crystals hasn't been tested.", "Spin–orbit coupling is left out, which can move the gradients at and beside Au and Sn. In our tests it moved some heavy elements' by next to nothing, and Bi's in Bi₂Se₃ by over half."], "values": {"sites": {"Sn": {"isomer_shift_mm_per_s": 1.88, "quadrupole_splitting_mm_per_s": -1.97, "Vzz_1e21_V_per_m2": 23.7, "asymmetry": 0.1, "Vzz_axis": "along c"}}}, "structure": {"cell": {"a": 4.132, "b": 4.213, "c": 4.354}, "sites": [["Zr", "1a", 0, 0, 0], ["Au", "1g", 0, 0.5, 0.5], ["Zn", "1d", 0.5, 0, 0.5], ["Sn", "1f", 0.5, 0.5, 0]], "relaxed_in": "r²SCAN", "starting_structure": "a calculated one from the Alexandria database"}, "ground_state": {"method": "r²SCAN", "program": "dft", "energy_above_hull_meV_per_atom": 23, "magnetic_order": "none"}, "notes_on_the_results": {"notes": ["By Löwdin's projections, Sn's valence shell holds 1.48 s and 3.18 p electrons, of which the p orbital along the axis of Vzz holds 0.96 electrons, and the two across it 1.11 each on average. These counts move charge from anions to cations, so they compare only between sites with like neighbours, and to about 0.03 electron. In our tests an imbalance of under 0.2 electron followed the gradient poorly. In a few test crystals an s electron was worth about +3.6 mm/s of shift, and a p electron −0.4."]}, "run_times": {"this_property": ["r²SCAN single point with electric field gradients, 2 runs (4 atoms): 13 s (5,096 k-points) and 25 s (12,996 k-points) on 16 vCPUs (AMD EPYC).", "r²SCAN single point (4 atoms, 2,662 k-points): 36 s on 4 vCPUs (AMD EPYC).", "Together these used 13 vCPU-minutes."]}}